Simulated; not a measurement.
{"material": "amorphous La₄₉Hf₂₈Zr₂₃ oxide", "family": "amorphous high-κ oxides", "design": {"base": "La", "second": "Zr", "second_percent": 23, "third": "Hf", "third_percent": 28, "fourth": null, "fourth_percent": 0, "nitrogen": 0}, "nominal_atomic_percent": {"Hf": 10.16, "La": 17.79, "O": 63.7, "Zr": 8.35}, "method": "One cell of this glass, which learned potentials quenched from the melt and DFT then relaxed. One cell's values scatter about the glass's. Springs kept the hot anions from pairing. So fast a quench leaves more disorder than a real glass has, and the composition may really crystallise or unmix. VASP then calculated the cells in r²SCAN+rVV10 at one k-point, without spin. A cell counts as relaxed if no force is over 0.15 eV/Å. A learned potential proposes how the ions follow a strain or a field, and directions in which it slides are pinned. That can leave one cell's modulus a fifth too high. The moduli are Voigt's averages, an upper bound. Neighbours are counted within 1.32 times the cation's usual distance to its three nearest anions, and their means are over the cations. The mean bond length averages each kind of bond's median. The formation energy is from the elements' crystals and molecules, whose runs had their own cutoff and k-meshes, with no correction. The electrons' responses are plain r²SCAN's. The spectrum is of independent electrons on a finer mesh, with the empty bands raised by HSE06's shift. Tauc's line is fitted where α is 30,000 to 200,000 per cm, and no gap is given where it ends well below the cells' lowest transitions. The index is at 633 nm, from ε∞ in a finite field, with that spectrum's dispersion.", "check_against_measurements": {"summary": "Against measurements on dense films and bulk glasses of oxides and oxynitrides, this method's mean error, and its root-mean-square error in a change, were: density 1% low and 5% (45 cases); Young's modulus 18% low and 21% (29 cases); index 1% high and 3% (34 cases); dielectric constant κ 3% low and 37% (76 cases); Tauc gap 13% low and 23% (31 cases, and 1 with no value). Over amorphous materials of all sorts, they were 1% high and 2% for 50 bond lengths, and 1% high and 13% for 53 coordination numbers. No formation energy or thermal conductivity was compared.", "properties": {"density": {"bar": "met", "least_change_taken_as_resolved": "12%"}, "Young's modulus": {"bar": "missed, with an error in a change of 21% (23% among films), against a bar of 11% and 64% for predicting no change", "least_change_taken_as_resolved": "26%"}, "refractive index": {"bar": "missed, with an error in a change of 4.1% among films, against a bar of 3.5% and 19% for predicting no change", "least_change_taken_as_resolved": "7%"}, "dielectric constant κ": {"bar": "missed, with an error in a change of 37% (45% among films), against a bar of 15% and 90% for predicting no change", "least_change_taken_as_resolved": "57%"}, "Tauc gap": {"bar": "missed, with an error in a change of 23%, against a bar of 9% and 39% for predicting no change", "least_change_taken_as_resolved": "26%"}, "mean bond length": {"bar": "missed, with an error in a change of 2.7% among films, against a bar of 2% and 22% for predicting no change", "least_change_taken_as_resolved": "4%"}, "mean coordination number": {"bar": "missed, with an error in a change of 13% (15% among films), against a bar of 10% and 69% for predicting no change", "least_change_taken_as_resolved": "17%"}}}, "known_limit": "In the comparison with measurements, five of nine films with much La or Zr had a calculated κ of 1.6 to 1.8 times the measured one, though two of LaLuO₃ had a third too little. So a rise in κ that comes from adding either may not be real.", "atoms_in_the_cell": {"Hf": 10, "La": 18, "O": 63, "Zr": 8}, "density_g_per_cm3": 7.07, "youngs_modulus_gpa": 113.681, "mean_coordination": 6.639, "mean_bond_length_angstrom": 2.33, "formation_energy_ev_per_atom": -3.771, "static_dielectric_constant": 24.102, "refractive_index": 2.109, "tauc_gap_ev": 5.335, "bulk_modulus_gpa": 89.362, "shear_modulus_gpa": 44.131, "electronic_dielectric_constant": 4.313, "hse06_gap_between_levels_at_gamma_ev": 5.348, "failures": [], "structure_from_the_learned_potential": {"cubic_cell_side_angstrom": 11.255, "positions_angstrom": {"Hf": [[9.099, 8.846, 3.0], [11.218, 7.037, 8.161], [9.531, 2.657, 6.166], [4.14, 2.251, 8.027], [0.98, 3.267, 7.78], [7.444, 0.9, 8.676], [2.293, 8.65, 10.851], [5.89, 5.512, 3.237], [4.83, 2.353, 3.124], [10.704, 11.054, 5.27]], "La": [[2.958, 6.011, 1.676], [5.319, 9.693, 8.405], [10.611, 5.96, 0.758], [4.593, 9.214, 3.139], [9.518, 9.075, 10.536], [8.315, 5.091, 8.655], [0.718, 3.093, 3.419], [7.255, 10.938, 0.934], [3.136, 4.895, 5.469], [6.974, 11.234, 5.182], [2.107, 2.779, 0.187], [9.813, 2.224, 10.745], [8.417, 3.082, 2.712], [2.85, 0.652, 5.289], [0.594, 10.918, 1.844], [3.171, 5.841, 9.196], [1.123, 11.031, 8.562], [5.975, 3.347, 11.03]], "O": [[0.778, 2.207, 9.593], [2.431, 0.562, 0.757], [10.184, 3.57, 7.876], [5.528, 6.784, 1.669], [10.119, 8.898, 8.186], [2.974, 3.964, 7.883], [9.314, 1.236, 4.581], [5.54, 9.262, 5.762], [3.752, 4.597, 11.155], [3.984, 1.992, 10.003], [9.13, 7.691, 1.373], [3.352, 10.244, 7.24], [11.213, 1.869, 1.451], [6.602, 2.371, 4.301], [5.059, 9.953, 0.988], [2.524, 8.549, 1.589], [6.832, 7.618, 7.757], [7.804, 1.817, 6.788], [1.149, 4.492, 1.508], [9.509, 10.265, 1.567], [0.801, 0.676, 4.091], [7.251, 9.709, 3.1], [1.681, 8.171, 8.595], [9.332, 4.211, 0.653], [9.557, 6.608, 6.978], [0.882, 10.13, 6.395], [0.59, 9.723, 10.812], [9.98, 3.959, 4.576], [10.183, 7.027, 3.838], [2.299, 1.499, 7.501], [4.815, 7.096, 4.107], [3.868, 7.029, 6.947], [0.866, 7.278, 6.172], [9.992, 6.644, 9.772], [5.73, 5.16, 5.423], [1.743, 6.06, 3.726], [1.665, 6.731, 10.951], [0.92, 5.289, 8.408], [5.524, 0.83, 7.507], [7.184, 8.857, 10.587], [8.117, 4.364, 6.347], [5.037, 1.596, 1.292], [7.568, 10.314, 7.607], [7.866, 5.305, 3.489], [2.851, 2.191, 3.322], [6.205, 3.832, 2.058], [11.038, 9.468, 3.627], [9.062, 9.744, 5.317], [8.915, 0.157, 9.897], [4.307, 2.711, 5.797], [1.22, 3.482, 5.775], [7.72, 7.402, 5.239], [3.243, 10.232, 9.866], [6.078, 0.243, 10.043], [7.827, 2.751, 9.488], [5.683, 3.643, 8.073], [7.912, 1.813, 0.941], [2.544, 8.902, 4.605], [4.286, 7.738, 10.23], [4.143, 4.442, 3.327], [4.83, 0.333, 3.943], [10.801, 1.171, 6.834], [6.687, 5.643, 10.296]], "Zr": [[2.504, 8.607, 6.648], [6.055, 7.332, 11.076], [0.846, 7.731, 4.24], [8.525, 8.586, 6.948], [9.055, 5.798, 5.027], [5.759, 7.297, 5.958], [6.294, 3.325, 6.165], [4.196, 0.196, 11.201]]}}, "structure_relaxed_by_dft": {"cubic_cell_side_angstrom": 11.226, "positions_angstrom": {"Hf": [[9.037, 8.803, 2.99], [11.207, 7.024, 8.109], [9.538, 2.674, 6.15], [4.128, 2.245, 8.006], [0.98, 3.257, 7.782], [7.454, 0.893, 8.644], [2.273, 8.626, 10.836], [5.883, 5.508, 3.247], [4.822, 2.347, 3.133], [10.672, 11.029, 5.257]], "La": [[2.945, 5.996, 1.67], [5.329, 9.633, 8.419], [10.543, 5.968, 0.78], [4.606, 9.168, 3.138], [9.472, 9.038, 10.475], [8.268, 5.114, 8.632], [0.705, 3.067, 3.411], [7.232, 10.907, 0.932], [3.12, 4.875, 5.452], [6.932, 11.196, 5.189], [2.114, 2.758, 0.229], [9.799, 2.246, 10.683], [8.402, 3.07, 2.703], [2.836, 0.627, 5.281], [0.553, 10.872, 1.829], [3.187, 5.825, 9.186], [1.077, 10.979, 8.536], [5.982, 3.336, 11.009]], "O": [[0.792, 2.201, 9.595], [2.421, 0.518, 0.766], [10.151, 3.562, 7.896], [5.494, 6.815, 1.725], [10.116, 8.888, 8.144], [2.973, 3.951, 7.855], [9.333, 1.278, 4.554], [5.542, 9.218, 5.788], [3.748, 4.57, 11.139], [3.985, 1.978, 9.983], [8.961, 7.647, 1.351], [3.36, 10.221, 7.235], [11.14, 1.85, 1.45], [6.599, 2.346, 4.301], [5.044, 9.879, 0.955], [2.42, 8.525, 1.629], [6.865, 7.539, 7.748], [7.82, 1.811, 6.776], [1.114, 4.487, 1.492], [9.456, 10.193, 1.542], [0.809, 0.659, 4.074], [7.2, 9.694, 3.102], [1.688, 8.162, 8.574], [9.288, 4.218, 0.622], [9.561, 6.593, 6.921], [0.895, 10.115, 6.366], [0.565, 9.694, 10.782], [9.977, 3.982, 4.547], [10.181, 7.013, 3.747], [2.3, 1.484, 7.499], [4.777, 7.063, 4.149], [3.875, 6.999, 6.97], [0.874, 7.291, 6.124], [9.968, 6.635, 9.728], [5.743, 5.132, 5.404], [1.753, 6.035, 3.728], [1.655, 6.711, 10.92], [0.934, 5.283, 8.374], [5.539, 0.866, 7.447], [7.141, 8.872, 10.492], [8.113, 4.348, 6.309], [5.018, 1.575, 1.301], [7.558, 10.278, 7.592], [7.87, 5.316, 3.438], [2.837, 2.203, 3.289], [6.182, 3.814, 2.083], [10.967, 9.456, 3.625], [9.02, 9.732, 5.29], [8.943, 0.167, 9.846], [4.296, 2.705, 5.771], [1.179, 3.438, 5.777], [7.708, 7.394, 5.194], [3.241, 10.189, 9.845], [6.07, 0.253, 9.996], [7.8, 2.751, 9.448], [5.663, 3.665, 8.059], [7.874, 1.815, 0.927], [2.555, 8.941, 4.587], [4.284, 7.714, 10.247], [4.134, 4.442, 3.322], [4.81, 0.316, 3.939], [10.762, 1.155, 6.844], [6.647, 5.648, 10.3]], "Zr": [[2.527, 8.588, 6.629], [6.061, 7.343, 11.101], [0.881, 7.746, 4.183], [8.511, 8.563, 6.915], [9.06, 5.799, 4.983], [5.754, 7.245, 5.971], [6.295, 3.292, 6.17], [4.184, 0.189, 11.171]]}}, "run_times": ["melt and quench on the learned potential PET-MAD-S 1.6 (with VASP's single points, to correct its pressure), 6 runs (99 to 102 atoms): 7,723 to 15,906 s each on 4 vCPUs (AMD EPYC).", "r²SCAN+rVV10 relaxation in VASP, 6 runs (99 to 102 atoms): 396 to 2,182 s each on 16 vCPUs (AMD EPYC, Intel Xeon).", "r²SCAN response to a field in VASP, 4 runs (99 to 102 atoms): 2,109 to 5,748 s each on 16 vCPUs (AMD EPYC, Intel Xeon).", "r²SCAN+rVV10 force constants in VASP, 4 runs (99 to 102 atoms): 695 to 2,248 s each on 16 vCPUs (AMD EPYC, Intel Xeon).", "r²SCAN+rVV10 elastic constants in VASP, 6 runs (99 to 102 atoms): 1,728 to 4,019 s each on 16 vCPUs (AMD EPYC, Intel Xeon).", "HSE06 levels in VASP, 4 runs (99 to 102 atoms): 395 to 789 s each on 16 vCPUs (AMD EPYC, Intel Xeon).", "r²SCAN optical spectrum in VASP, 4 runs (99 to 102 atoms): 850 to 1,591 s each on 16 vCPUs (AMD EPYC, Intel Xeon)."]}